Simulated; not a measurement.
{"formula": "CaIrN", "space_group": "P4_2/mmc", "property": "electric field gradients and quadrupole couplings", "method": {"name": "r²SCAN", "program": "dft", "known_error": "These runs use's own PAW data, which differ from the ground state's."}, "notes": ["The gradients are for atoms at rest. Vzz is the tensor's principal value of largest size. A coupling is the size of eQVzz/h, for the isotope's tabulated quadrupole moment Q (Stone, IAEA, INDC(NDS)-0833, 2021).", "Spin–orbit coupling is left out, which can move the gradients at and beside Ir. In our tests it moved some heavy elements' by next to nothing, and Bi's in Bi₂Se₃ by over half."], "caution": "Some of these results are doubtful; see the notes after them.", "values": {"sites": {"Ca": {"Vzz_1e21_V_per_m2": -0.37, "asymmetry": 0.0, "isotope": "43Ca", "quadrupole_coupling_size_MHz": 0.364, "highest_NQR_line_MHz": 0.078}, "Ir": {"Vzz_1e21_V_per_m2": -57.5, "asymmetry": 0.1, "Vzz_axis": "at right angles to c (towards a neighbouring N)", "isotope": "191Ir", "quadrupole_coupling_size_MHz": 1134, "highest_NQR_line_MHz": 568}, "N": {"Vzz_1e21_V_per_m2": -4.99, "asymmetry": 0.07, "isotope": "14N", "quadrupole_coupling_size_MHz": 2.47, "highest_NQR_line_MHz": 1.89}}}, "structure": {"cell": {"a": 3.714, "c": 7.203}, "sites": [["Ca", "2e", 0, 0, 0.25], ["Ir", "2b", 0.5, 0.5, 0], ["N", "2c", 0, 0.5, 0]], "relaxed_in": "r²SCAN", "starting_structure": "a calculated one from the Alexandria database"}, "ground_state": {"method": "r²SCAN", "program": "dft", "energy_above_hull_meV_per_atom": 0, "magnetic_order": "none"}, "notes_on_the_results": {"notes": ["At Ir, a coarser mesh of k-points changes the gradient by 6%.", "Among the atoms of Ir, Vzz lies along 2 different directions.", "By Löwdin's projections in the DFT code, Ir's d orbitals hold 7.76 electrons, and dxy + dx²−y² − (dxz + dyz)/2 − dz² is +1.04, with z along the axis of Vzz. These counts move charge from anions to cations, so they compare only between sites with like neighbours, and to about 0.03 electron. A positive imbalance makes Vzz more positive, but uneven p orbitals, which aren't counted, often outweigh it.", "The gradient at Ir is less sure than the known error says.", "At Ca and N, a coarser mesh of k-points may change the gradient by up to a quarter, or by 0.04 × 10²¹ V/m² where it is small."]}, "run_times": {"this_property": ["r²SCAN single point with electric field gradients (6 atoms, 3,872 k-points): 66 s on 4 vCPUs (Intel Xeon).", "r²SCAN single point with electric field gradients on a coarser k-mesh as a check (6 atoms, 1,728 k-points): 31 s on 4 vCPUs (Intel Xeon).", "r²SCAN single point (6 atoms, 968 k-points): 14 s on 4 vCPUs (AMD EPYC).", "Together these used 7.4 vCPU-minutes."]}}